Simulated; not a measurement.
{"formula": "Mn5Al", "space_group": "Cmmm", "property": "magnetic moments under pressure", "method": {"name": "r²SCAN, from cells of slightly less and more volume with the shape and atoms relaxed, at 0 K", "program": "dft", "known_error": "In our tests of r²SCAN on three strongly magnetic metals, the net moment's fall with pressure was within 12% of the measured one in two of them, but three times too small in YFe₂, and in 29 crystals whose d ln m/d ln V was 1 or more, another meta-GGA found no magnetic order in half, and typically differed by a factor of two in the rest."}, "notes": ["r²SCAN can give V, Cr or Mn moments that are too large, or that the real metal lacks, and may then make it far too soft. In one test, on ten metals in which a third or more of the atoms were of those elements and had at least 1 μB, three bulk moduli were 24 to 43% below the measured ones, and the rest within 18%.", "The remaining notes are on the crystal's structure and ground state.", "A non-collinear magnetic order, of which none was calculated, may be lower.", "r²SCAN can give a metal moments that are too large, or that the real one lacks, and can choose the wrong order.", "r²SCAN's large moments on Mn made several metals' volumes over 5% too large in our tests."], "caution": "The crystal's structure or ground state is in some doubt; see the notes after the results.", "structure": {"cell": {"a": 3.87, "b": 11.063, "c": 3.867}, "sites": [["Mn", "2a", 0, 0, 0], ["Mn", "4i", 0, 0.334, 0], ["Mn", "4j", 0, 0.1692, 0.5], ["Al", "2c", 0.5, 0, 0.5]], "relaxed_in": "r²SCAN", "starting_structure": "a calculated one from the Alexandria database"}, "values": {"log_moment_slope_with_log_volume": 0.98, "hydrostatic_bulk_modulus_GPa": 73.0}, "ground_state": {"method": "r²SCAN", "program": "dft", "energy_above_hull_meV_per_atom": 24, "magnetic_order": "ferrimagnetic", "kind_of_order_is_decided_in_this_method": false}, "notes_on_the_results": {"notes": ["With 2% less and more volume (steps of 0.02 in ln V), and the shape and atoms relaxed, in the same magnetic order, the pressure changes by +1.59 and −1.32 GPa, which is a bulk modulus of 73.0 GPa. Each 1% of volume changes a by 0.34%, b by 0.29% and c by 0.37%.", "The integral of the spin density's size, which is 2.98 μB per atom, changes by −1.93% when squeezed and by +1.99% when stretched, so d ln m/d ln V is 0.98. The net moment changes by −0.082 and +0.117 μB per formula unit.", "The remaining notes are on the crystal's structure and ground state.", "The crystal's relaxation moved far from the starting structure.", "The magnetic order is undecided, since most of the net moment is that of Mn spins, alone or in chains or layers, on which the other spins' couplings largely cancel, and no order was obtained that differs only in that these alternate.", "In its magnetic order, a distortion shifts atoms by up to 0.08 Å, which is averaged out in the structure that is given."]}, "run_times": {"this_property": ["r²SCAN relaxation in a fixed cell, 8 runs (6 atoms, 972 k-points, spin-polarised): from 17 s (2 steps) to 39 s (4 steps) on 16 vCPUs (AMD EPYC), summing to 4.2 min."]}}